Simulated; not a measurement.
{"property": "hyperfine couplings of a paramagnetic defect, as ESR and ENDOR would see them", "host": "zircon, ZrSiO₄", "formula": "ZrSiO4", "defect": "Y on a site of Zr", "symbol": "Y_Zr", "charge": 0, "spin_S": "1/2", "method": "Every coupling is calculated by DFT, and not measured, in the plane-wave PAW program VASP 6.6.1 (a patched build), with the tensors as in Szász, Hornos, Marsman and Gali (Phys. Rev. B 88, 075202). Each is under its method's name: the screened hybrid HSE06; DD-PBE0, an unscreened hybrid with a share of 1/ε∞ = 0.257 of exact exchange (with ε∞ from r²SCAN in our DFT code); the meta-GGA r²SCAN; or the GGA PBEsol. With less exact exchange a trapped carrier tends to spread further. The cell has 180 sites, on r²SCAN's lattice from our DFT code, with the Γ point alone, a cutoff of 400 eV and the PAW files O, Si_GW, Y_sv and Zr_sv_GW. The starting structure and the spin came from an earlier search over sites, shapes and spins, in r²SCAN and HSE06 in our DFT code. HSE06 relaxed it at that spin, aiming at forces under 0.05 eV/Å. Each method was then made self-consistent at that one structure and spin, from HSE06's orbitals. The contact term includes VASP's perturbative term for the core's polarisation at O, which VASP finds with a GGA's potential in every method. It leaves out the frozen core's polarisation at Si, Y and Zr. The calculation is scalar-relativistic, with no spin–orbit coupling, and so has no g shift and no orbital term. It has no vibrations either. Nuclear spins, moments and abundances are from EasySpin's table, after Stone (IAEA INDC(NDS)-0658 and 0650).", "lab_check": "For nuclei other than transition-metal guests' own, the method passed its check against 73 measured couplings of 45 centres: HSE06's median error in a coupling's size was 7%, with 65 within 30%. DD-PBE0's was 7%, r²SCAN's 10% and PBEsol's 19%. HSE06's median error in 16 measured quadrupole couplings' sizes was 8%, and 58 of 71 centres had the point group of their source's model. Signs weren't checked, and many of the measured values were read from abstracts or from others' tables. Another 8 measured centres have no finished calculation.", "known_error": "In tests in HSE06 on a few centres, the largest coupling of the atom with the most spin changed by up to 7% in a cell twice as large (5 centres, in SiC, AlN, Si₃N₄ and HfO₂), by up to 3% with a higher cutoff and finer grids (9 centres), and by under 1% when relaxed further (10). In the first two of those tests, weaker couplings changed by up to 11% and 6%. All of those were at the Γ point. For five more centres in smaller cells of InGaZnO₄, In₂O₃ and ZnO, three of them at a mean-value point, the higher cutoff and finer grids changed none by over 4%. In narrower gaps the spin reaches further, and the errors are larger: for Se⁺ in Si, in PBEsol, 512 sites on a mesh changed the nearest Si's coupling by about 20%, and a weaker one by over a factor of two. Each PAW file was tested on a few small radicals or free ions, against all-electron X2C in PySCF in the same functional, with the coupling's operator by our own code. Each isotope below has VASP's error in a for the worst test with s-like spin, and for the worst with pure p or d spin, whose a comes from polarisation alone, where there was such a test. Those errors are percentages of the all-electron HSE06 value, and a positive one lies on the side away from zero. With p or d spin, much of r²SCAN's and PBEsol's difference from HSE06 in a is this error in the core's treatment, so b and the atoms' spins compare the functionals more fairly. The field gradients weren't tested in that way. Quadrupole couplings of B, Zn, Ga, Ge and In may be somewhat off. Searching 61 defects again, with three times the random moves, found a lower state at 7 of their 183 stable charges (4%).", "definitions": "Couplings are for H = S·A·I, with the state's whole spin S, and include the sign of the isotope's magnetic moment. The isotropic part a is the contact term. The axial part b is half of the dipolar principal value of largest size, so an axial tensor has a + 2b along its axis and a − b across it. At g = 2, 28.0 MHz splits a line by 1 mT. Vzz is the electric field gradient's principal value of largest size, and η is |Vxx − Vyy|/|Vzz|. In the methods other than HSE06, b and Vzz are from the principal values whose axes lie nearest to HSE06's. An atom's spin is the net spin, in electrons, of all the space that is nearer to it than to any other atom, so a vacancy's is shared among its neighbours. The parts by angular momentum are those within its PAW sphere, which misses much of a diffuse orbital and can take in some of a neighbour's. Places are in Å from the defect's middle. They and the axes are in the Cartesian frame of the primitive cell below. A small v is a vacancy.", "notes": ["The atom with the most spin lies 4.8 Å from the defect, so the defect's images in the next cells may have helped to set its place.", "A small a of Zr is rough, and wasn't used in finding the point group. The couplings were calculated with VASP's fine grid doubled. "], "structure_in_HSE06": {"in_words": "One Y lies on an 8-fold site of Zr, with 8 O at 2.22 to 2.39 Å.", "atoms_as_element_x_y_z_spin": ["Y 0.00 0.00 0.00 0.00", "O 0.00 2.19 0.41 0.00", "O 0.00 -2.19 0.41 0.00", "O -2.19 0.00 -0.39 0.00", "O 0.02 1.26 -2.00 0.00", "O 0.02 -1.25 -2.00 0.00", "O 2.34 0.01 -0.34 0.07", "O 1.23 0.00 2.04 0.00", "O -1.28 0.01 2.01 0.00", "O 4.76 -0.20 -0.74 0.56", "O 6.53 -1.17 -1.90 0.33"]}, "spin_on_all_atoms_by_element": {"HSE06": {"O": 1.03, "Si": -0.01, "Y": 0.0, "Zr": -0.02}, "DD-PBE0": {"O": 1.03, "Si": -0.01, "Y": 0.0, "Zr": -0.02}, "r²SCAN": {"O": 1.04, "Si": -0.01, "Y": 0.0, "Zr": -0.02}, "PBEsol": {"O": 1.03, "Si": -0.01, "Y": 0.0, "Zr": -0.02}}, "isotopes": {"⁸⁹Y": {"I": "1/2", "γ/2π_MHz/T": -2.095, "natural_abundance_percent": 100.0, "tests_on_radicals": {"with pure d spin": "none", "with s-like spin": {"all_electron_a_in_HSE06_MHz": -782, "VASP's_error_percent": {"HSE06": 3, "r²SCAN": 4, "PBEsol": 3}}, "VASP's_error_in_b_in_HSE06_percent": 8}}, "¹⁷O": {"I": "5/2", "γ/2π_MHz/T": -5.774, "Q_barn": -0.0256, "natural_abundance_percent": 0.038, "tests_on_radicals": {"with s-like spin": {"all_electron_a_in_HSE06_MHz": -275, "VASP's_error_percent": {"HSE06": 3, "r²SCAN": 15, "PBEsol": 6}}, "with pure p spin": {"all_electron_a_in_HSE06_MHz": -58.8, "VASP's_error_percent": {"HSE06": 5, "r²SCAN": 69, "PBEsol": 19}}, "VASP's_error_in_b_in_HSE06_percent": 2}}, "²⁹Si": {"I": "1/2", "γ/2π_MHz/T": -8.465, "natural_abundance_percent": 4.6832, "tests_on_radicals": {"with s-like spin": {"all_electron_a_in_HSE06_MHz": -416, "VASP's_error_percent": {"HSE06": 1, "r²SCAN": -5, "PBEsol": 2}}, "with pure p spin": {"all_electron_a_in_HSE06_MHz": -145, "VASP's_error_percent": {"HSE06": 3, "r²SCAN": -15, "PBEsol": 8}}, "VASP's_error_in_b_in_HSE06_percent": -1}}, "⁹¹Zr": {"I": "5/2", "γ/2π_MHz/T": -3.975, "Q_barn": -0.176, "natural_abundance_percent": 11.22, "tests_on_radicals": {"with pure d spin": {"all_electron_a_in_HSE06_MHz": 241, "VASP's_error_percent": {"HSE06": 16, "r²SCAN": 58}}, "with s-like spin": {"all_electron_a_in_HSE06_MHz": -255, "VASP's_error_percent": {"HSE06": -12, "r²SCAN": -9, "PBEsol": -10}}, "VASP's_error_in_b_in_HSE06_percent": 0}}}, "about_the_shells": "No symmetry was imposed on the runs. The approximate point group has those of the crystal's operations that keep the nearby atoms within 0.07 Å (0.2 Å in a flexible network, if its bonds match), and the main spins and their couplings within 15%, in HSE06 or on a mesh if one was run. Spins and tensors are averaged over it, since the supercell and its k-point often have less symmetry than the defect. Where they split like nuclei by more than that, the group found is too low. A shell is the nuclei of one element that lie about as far from the defect's middle and whose principal values match within about 5% of the largest, by symmetry or by chance. Its values are their mean, and its place, neighbours and axis are those of one of them. Only the defect's own atoms, those with the most spin and the most strongly coupled are given, and none that lies nearly as close to the defect's image in the next cell. The values are for one frozen structure, whose spin can be gathered on fewer atoms than ESR finds. A real centre that hops or tunnels between like distortions shows their average, and one on another of the host's sites may differ.", "approximate_point_group": "C1", "shells": [{"nucleus": "⁸⁹Y", "count": 1, "role": "the defect's own", "place_Å": "0.00 0.00 0.00", "from_the_nearest_atom_with_the_most_spin_Å": 4.83, "neighbours": "8 O at 2.22 to 2.39 Å", "spin_on_each_atom": {"HSE06": 0.002, "DD-PBE0": 0.002, "r²SCAN": 0.002, "PBEsol": 0.002}, "spin_in_its_sphere_in_HSE06": {"p": 0.003, "d": 0.001}, "isotropic_a_MHz": {"HSE06": -1.77, "DD-PBE0": -1.82, "r²SCAN": -1.79, "PBEsol": -1.09}, "axial_b_MHz": {"HSE06": -0.7, "DD-PBE0": -0.68, "r²SCAN": -0.94, "PBEsol": -0.94}, "principal_values_in_HSE06_MHz": [-3.17, -1.08, -1.08], "axis_of_b_in_HSE06": "0.99 -0.03 -0.12"}, {"nucleus": "¹⁷O", "count": 1, "role": "the one with the most spin in HSE06", "place_Å": "4.76 -0.20 -0.74", "neighbours": "1 Si at 1.66 Å and 2 Zr at 2.13 to 2.83 Å", "spin_on_each_atom": {"HSE06": 0.561, "DD-PBE0": 0.568, "r²SCAN": 0.481, "PBEsol": 0.391}, "spin_in_its_sphere_in_HSE06": {"s": 0.011, "p": 0.476}, "isotropic_a_MHz": {"HSE06": -55.1, "DD-PBE0": -55.2, "r²SCAN": -74.8, "PBEsol": -28.4}, "core's_part_of_a_in_HSE06_MHz": 76.4, "axial_b_MHz": {"HSE06": -90.5, "DD-PBE0": -91.6, "r²SCAN": -77.7, "PBEsol": -61.0}, "principal_values_in_HSE06_MHz": [-236, 35.9, 34.9], "axis_of_b_in_HSE06": "-0.55 0.45 0.70", "quadrupole_coupling_eQVzz/h_MHz": {"HSE06": -9.56, "DD-PBE0": -9.71, "r²SCAN": -7.72, "PBEsol": -5.69}, "η_in_HSE06": 0.77}, {"nucleus": "¹⁷O", "count": 1, "place_Å": "6.53 -1.17 -1.90", "from_the_nearest_atom_with_the_most_spin_Å": 2.32, "neighbours": "1 Si at 1.66 Å and 2 Zr at 2.22 to 2.29 Å", "spin_on_each_atom": {"HSE06": 0.333, "DD-PBE0": 0.331, "r²SCAN": 0.319, "PBEsol": 0.284}, "spin_in_its_sphere_in_HSE06": {"s": 0.008, "p": 0.287}, "isotropic_a_MHz": {"HSE06": -49.3, "DD-PBE0": -49.4, "r²SCAN": -58.6, "PBEsol": -28.6}, "core's_part_of_a_in_HSE06_MHz": 46.7, "axial_b_MHz": {"HSE06": -55.2, "DD-PBE0": -55.1, "r²SCAN": -52.3, "PBEsol": -44.7}, "principal_values_in_HSE06_MHz": [-160, 6.57, 5.19], "axis_of_b_in_HSE06": "0.87 -0.30 -0.39", "quadrupole_coupling_eQVzz/h_MHz": {"HSE06": 4.16, "DD-PBE0": 4.16, "r²SCAN": 3.81, "PBEsol": 3.23}, "η_in_HSE06": 0.93}, {"nucleus": "¹⁷O", "count": 1, "place_Å": "2.34 0.01 -0.34", "from_the_nearest_atom_with_the_most_spin_Å": 2.46, "neighbours": "1 Si at 1.60 Å, 1 Zr at 2.16 Å and 1 Y at 2.37 Å", "spin_on_each_atom": {"HSE06": 0.071, "DD-PBE0": 0.07, "r²SCAN": 0.084, "PBEsol": 0.08}, "spin_in_its_sphere_in_HSE06": {"s": 0.001, "p": 0.065}, "isotropic_a_MHz": {"HSE06": -3.76, "DD-PBE0": -3.73, "r²SCAN": -7.98, "PBEsol": -1.93}, "core's_part_of_a_in_HSE06_MHz": 10.7, "axial_b_MHz": {"HSE06": -12.8, "DD-PBE0": -12.7, "r²SCAN": -14.5, "PBEsol": -12.9}, "principal_values_in_HSE06_MHz": [-29.4, 9.16, 8.98], "axis_of_b_in_HSE06": "0.98 0.12 0.17", "quadrupole_coupling_eQVzz/h_MHz": {"HSE06": 3.57, "DD-PBE0": 3.55, "r²SCAN": 3.42, "PBEsol": 3.28}, "η_in_HSE06": 0.51}, {"nucleus": "²⁹Si", "count": 1, "place_Å": "3.35 -0.04 -1.58", "from_the_nearest_atom_with_the_most_spin_Å": 1.66, "neighbours": "4 O at 1.60 to 1.66 Å", "spin_on_each_atom": {"HSE06": -0.008, "DD-PBE0": -0.008, "r²SCAN": -0.009, "PBEsol": -0.005}, "spin_in_its_sphere_in_HSE06": {"s": -0.003, "p": -0.007}, "isotropic_a_MHz": {"HSE06": 23.6, "DD-PBE0": 23.7, "r²SCAN": 22.4, "PBEsol": 16.8}, "axial_b_MHz": {"HSE06": -0.86, "DD-PBE0": -0.86, "r²SCAN": -0.61, "PBEsol": -0.6}, "principal_values_in_HSE06_MHz": [24.9, 24.0, 21.9], "axis_of_b_in_HSE06": "0.90 -0.07 0.42"}, {"nucleus": "²⁹Si", "count": 1, "place_Å": "6.60 0.07 -3.00", "from_the_nearest_atom_with_the_most_spin_Å": 2.93, "neighbours": "4 O at 1.61 to 1.66 Å", "spin_on_each_atom": {"HSE06": -0.004, "DD-PBE0": -0.004, "r²SCAN": -0.004, "PBEsol": -0.002}, "spin_in_its_sphere_in_HSE06": {"s": -0.002, "p": -0.003}, "isotropic_a_MHz": {"HSE06": 12.9, "DD-PBE0": 12.8, "r²SCAN": 13.8, "PBEsol": 10.8}, "axial_b_MHz": {"HSE06": -0.55, "DD-PBE0": -0.55, "r²SCAN": -0.5, "PBEsol": -0.44}, "principal_values_in_HSE06_MHz": [13.6, 13.3, 11.8], "axis_of_b_in_HSE06": "-0.24 -0.44 0.86"}, {"nucleus": "⁹¹Zr", "count": 1, "place_Å": "6.73 0.03 0.04", "from_the_nearest_atom_with_the_most_spin_Å": 2.13, "neighbours": "8 O at 2.06 to 2.31 Å", "spin_on_each_atom": {"HSE06": -0.014, "DD-PBE0": -0.014, "r²SCAN": -0.013, "PBEsol": -0.009}, "spin_in_its_sphere_in_HSE06": {"s": -0.003, "p": -0.001, "d": -0.01}, "isotropic_a_MHz": {"HSE06": 10.9, "DD-PBE0": 11.0, "r²SCAN": 8.9, "PBEsol": 7.03}, "axial_b_MHz": {"HSE06": 0.54, "DD-PBE0": 0.54, "r²SCAN": 0.49, "PBEsol": 0.36}, "principal_values_in_HSE06_MHz": [12.0, 10.6, 10.2], "axis_of_b_in_HSE06": "0.45 0.42 0.79", "quadrupole_coupling_eQVzz/h_MHz": {"HSE06": -21.6, "DD-PBE0": -21.6, "r²SCAN": -23.0, "PBEsol": -23.4}, "η_in_HSE06": 0.61}, {"nucleus": "¹⁷O", "count": 1, "place_Å": "5.38 0.01 1.87", "from_the_nearest_atom_with_the_most_spin_Å": 2.69, "neighbours": "1 Si at 1.64 Å and 2 Zr at 2.16 to 2.28 Å", "spin_on_each_atom": {"HSE06": 0.013, "DD-PBE0": 0.013, "r²SCAN": 0.016, "PBEsol": 0.016}, "spin_in_its_sphere_in_HSE06": {"s": 0.001, "p": 0.012}, "isotropic_a_MHz": {"HSE06": -4.91, "DD-PBE0": -4.93, "r²SCAN": -5.3, "PBEsol": -3.45}, "core's_part_of_a_in_HSE06_MHz": 1.92, "axial_b_MHz": {"HSE06": -2.56, "DD-PBE0": -2.53, "r²SCAN": -2.98, "PBEsol": -2.76}, "principal_values_in_HSE06_MHz": [-10.0, -2.4, -2.28], "axis_of_b_in_HSE06": "-0.09 -0.06 0.99", "quadrupole_coupling_eQVzz/h_MHz": {"HSE06": 3.27, "DD-PBE0": 3.26, "r²SCAN": 3.04, "PBEsol": 2.95}, "η_in_HSE06": 0.81}], "agreement_between_methods": {"about": "Each is against HSE06. The overlap is 1 − Σ|s − s′|/Σ(|s| + |s′|) over all atoms, and is 1 where their spins are the same. The counts and the mean are over the shells above that have a principal value of 5 MHz or more in HSE06, and the mean is of the changes' sizes, in the principal value whose axis lies nearest to that of HSE06's largest. DD-PBE0 has nearly HSE06's share of exact exchange in this host, so their agreement is little test.", "DD-PBE0": {"overlap_of_the_atoms'_spins": 0.99, "shells_with_the_same_sign_of_a": "7 of 7", "same_strongest_shell": true, "mean_change_in_the_largest_principal_value_percent": 1}, "r²SCAN": {"overlap_of_the_atoms'_spins": 0.91, "shells_with_the_same_sign_of_a": "7 of 7", "same_strongest_shell": true, "mean_change_in_the_largest_principal_value_percent": 10}, "PBEsol": {"overlap_of_the_atoms'_spins": 0.79, "shells_with_the_same_sign_of_a": "7 of 7", "same_strongest_shell": true, "mean_change_in_the_largest_principal_value_percent": 23}}, "host_crystal": {"space_group": "I4_1/amd", "primitive_cell_Å": ["3.3114 3.3114 2.9940", "-3.3114 -3.3114 2.9940", "3.3114 -3.3114 -2.9940"], "supercell_matrix": [[-3, -2, -2], [2, 0, -1], [0, -1, 2]], "nearest_image_Å": 13.8}, "run_times": ["a rough start in PBEsol or PBEsol+U, an HSE06 relaxation, and the couplings in HSE06 and then in the three other methods, in VASP (180 atoms): 16,876 s on 16 vCPUs (AMD EPYC)."]}